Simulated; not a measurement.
{"formula": "Fe5ZnAl6", "space_group": "Cmmm", "property": "magnetic ground state among collinear orders", "method": {"name": "r²SCAN", "program": "dft", "known_error": "On metals of V to Ni other than oxides and halides in our tests, it told rightly whether a magnet has a net moment or is an antiferromagnet in 82 of 96, made strong magnets' net moments 14% too large on average, and gave moments to 13 of 22 that have no magnetic order. Its competing phases and elements may have used any of our builds. Put on one zero, their energies agreed within 0.13 meV per atom in nine of ten, but about one magnetic run in fifty ended in another state."}, "notes": ["The moments are spins alone, and a site's is that within a sphere whose radius is about 0.4 of its atom's shortest bond.", "A label such as Fe1 counts that element's sites, in the structure's order.", "Moments that are too large can reverse the polarisation's sign, as they do in iron.", "r²SCAN puts the magnetic metals Cr, Fe and Co too low in energy beside many of their compounds, so one that has been made can seem unstable, most of all where that element is among its competing phases.", "In our tests r²SCAN made most magnetic metals' net moments too large, a few by over half. A weak moment can be several times too large, and even a large one may not be real."], "caution": "Some of these results are doubtful; see the notes after them.", "structure": {"cell": {"a": 3.727, "b": 11.262, "c": 7.398}, "sites": [["Fe", "2a", 0, 0, 0], ["Fe", "4i", 0, 0.3316, 0], ["Fe", "4j", 0, 0.3391, 0.5], ["Zn", "2d", 0, 0, 0.5], ["Al", "4l", 0, 0.5, 0.2405], ["Al", "8n", 0, 0.1687, 0.2517]], "relaxed_in": "r²SCAN", "starting_structure": "a calculated one from the Alexandria database"}, "values": {"magnetic_order": "ferrimagnetic", "kind_of_order_is_decided_in_this_method": true, "net_moment_μB_per_formula_unit": 3.15, "magnetisation_T": 0.24, "site_moments_μB": {"Fe1": 2.4, "Fe2": 2.5, "Fe3": -2.11, "Zn": 0.04}, "spin_polarisation_at_fermi_level_percent": -33, "list_of_orders": [{"order": "the ground state's order (spins opposed in none of the Fe1–Fe2 pairs at 2.65 Å, none of the Fe2–Fe2 pairs at 2.76 Å, none of the Fe3–Fe3 pairs at 2.79 Å and all of the Fe2–Fe3 pairs at 3.60 Å)", "energy_meV_per_magnetic_atom": -8.4}, {"order": "parallel spins", "energy_meV_per_magnetic_atom": 0}, {"order": "spins opposed in all of the Fe1–Fe2 pairs at 2.65 Å, none of the Fe2–Fe2 pairs at 2.76 Å, none of the Fe3–Fe3 pairs at 2.79 Å and none of the Fe2–Fe3 pairs at 3.60 Å", "energy_meV_per_magnetic_atom": 39}]}, "ground_state": {"method": "r²SCAN", "program": "dft", "energy_above_hull_meV_per_atom": 43}, "notes_on_the_results": {"notes": ["By their coarse meshes of k-points, the list's energies can be several meV off.", "The polarisation is averaged over about 0.1 eV, and is negative since it favours the minority spin.", "The crystal's relaxation moved far from the starting structure.", "Spins are parallel out to 3.62 Å, and opposed in all of the Fe2–Fe3 pairs at 3.70 Å and in none of the Fe1–Fe1 pairs at 3.73 Å.", "This is the lowest state found from 50 collinear starts. The list's distances and energies, per Fe, are from rougher runs with fewer k-points, on one structure close to the final one. With the two compared states relaxed and with the full k-points, this state lies 23 meV per Fe below parallel spins. The list leaves out further states, from +41 up.", "This order ends lower than in the list, after a relaxation that strains the crystal by up to 2.8% and shifts atoms by up to 0.07 Å."]}}